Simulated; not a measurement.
{"formula": "TaCoP2", "space_group": "Pnma", "property": "plasma frequency and Fermi velocity", "method": {"name": "r²SCAN", "program": "The DFT code and BoltzTraP2 26.3.1", "known_error": "In our tests on 28 metals, its plasma frequencies missed the measured ones by 13% in the median and were mostly too high, most of all in the magnets Fe and FeSn, at 1.7 and 2.6 times the measured."}, "notes": ["BoltzTraP2 interpolated the bands from 1155 irreducible k-points. The sums over the Fermi surface are at 300 K, without spin–orbit coupling. The plasma frequency is Drude's, unscreened. All electrons are taken to have one mean free path λ, which isn't calculated. Correlations that make electrons heavier are left out.", "The remaining notes are on the crystal's structure and ground state.", "r²SCAN puts the magnetic metals Cr, Fe and Co too low in energy beside many of their compounds, so one that has been made can seem unstable, most of all where that element is among its competing phases."], "structure": {"cell": {"a": 5.324, "b": 3.322, "c": 12.107}, "sites": [["Ta", "4c", 0.0067, 0.25, 0.1718], ["Co", "4c", 0.0091, 0.25, 0.414], ["P", "4c", 0.1391, 0.25, 0.687], ["P", "4c", 0.2011, 0.25, 0.9637]], "relaxed_in": "r²SCAN", "starting_structure": "a guess, made by putting other elements into another crystal's structure, and relaxing or resizing it with learned potentials"}, "values": {"plasma_frequency_eV": 3.31, "rms_fermi_velocity_1e5_m_per_s": 3.71, "resistivity_times_mean_free_path_1e-16_ohm_m2": 17.7, "lowest_plasma_frequency_eV": 2.32, "highest_plasma_frequency_eV": 3.96, "resistivity_times_mean_free_path_along_best_axis_1e-16_ohm_m2": 12.5, "resistivity_times_mean_free_path_along_worst_axis_1e-16_ohm_m2": 31.9}, "ground_state": {"method": "r²SCAN", "program": "dft", "energy_above_hull_meV_per_atom": 43, "magnetic_order": "none"}, "notes_on_the_results": {"notes": ["The plasma frequency is 3.96 eV along b, 3.42 along a and 2.32 along c, with a root mean square of 3.31. On their own k-mesh, these sums have 0.41 states per eV and atom at the Fermi level.", "The resistivity times λ is 12.5 × 10⁻¹⁶ Ω m² along b, 17.1 along a and 31.9 along c, with a harmonic mean of 17.7."]}, "run_times": {"this_property": ["r²SCAN single point with band energies, 7 runs (16 atoms, 216 k-points): from 12 s (bands at 72 k-points) to 39 s (bands at 1,155 k-points) on 16 vCPUs (AMD EPYC), summing to 2.7 min.", "BoltzTraP2, band interpolation and Boltzmann transport, 4 runs (16 atoms, 8 bands): from 4 s (72 irreducible k-points) to 10 s (1,155 irreducible k-points) on 4 vCPUs (AMD EPYC), summing to 23 s.", "Together these used 44 vCPU-minutes."]}}